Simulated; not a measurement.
{"formula": "Sr3HgBr8", "space_group": "R-3m", "property": "effective masses", "method": {"name": "r²SCAN+rVV10 without spin–orbit coupling or phonons, as the bare bands' conductivity masses, averaged over each edge's carriers at 300 K", "program": "The DFT code and BoltzTraP2 26.3.1", "known_error": "In our tests against HSE06 with spin–orbit coupling, r²SCAN's mean masses were 8% off for the electrons of 12 semiconductors and 13% off for the holes of nine, which were mostly too light."}, "notes": ["A carrier's mass is the harmonic mean over directions.", "The distance to the next band is the least at one k-point, among the states within 0.1 eV of the edge.", "Spin–orbit coupling on its heavy atoms can change the masses markedly.", "Spin–orbit coupling splits a degenerate valence top, and can make the holes' density-of-states mass lighter.", "The remaining notes are on the crystal's structure and ground state.", "The gap of a halide in r²SCAN+rVV10 is typically 25 to 35% too narrow, by our tests."], "values": {"electron_mass_mₑ": 0.46, "electron_masses_by_direction_mₑ": {"in the ab plane": 0.43, "along c": 0.53}, "electron_density_of_states_mass_mₑ": 0.45, "effective_density_of_conduction_states_at_300_K_per_cm3": 7.5e+18, "conduction_bottom_at": "Γ", "distance_to_the_next_conduction_band_eV": 3.04, "hole_mass_mₑ": 2.3, "hole_masses_by_direction_mₑ": {"in the ab plane": 3.9, "along c": 1.3}, "hole_density_of_states_mass_mₑ": 10, "effective_density_of_valence_states_at_300_K_per_cm3": 7.9e+20, "valence_top_at": "Γ", "distance_to_the_next_valence_band_eV": 0.0}, "structure": {"cell": {"a": 8.881, "c": 18.215}, "sites": [["Sr", "9d", 0.5, 0, 0.5], ["Hg", "3b", 0, 0, 0.5], ["Br", "6c", 0, 0, 0.2521], ["Br", "18h", 0.1564, 0.8436, 0.5854]], "relaxed_in": "r²SCAN+rVV10", "starting_structure": "a calculated one from the Alexandria database"}, "ground_state": {"method": "r²SCAN+rVV10", "program": "dft", "energy_above_hull_meV_per_atom": 72, "magnetic_order": "none"}, "notes_on_the_results": {"notes": ["Two bands meet at the valence top, to within 5 meV."]}, "run_times": {"this_property": ["r²SCAN+rVV10 single point with band energies, 2 runs (12 atoms, 3×3×3 k-mesh): 11 s (bands at 1 k-point) and 28 s (bands at 26 k-points) on 4 vCPUs (Intel Xeon).", "r²SCAN+rVV10 single point with band energies, 5 runs (12 atoms, 3×3×3 k-mesh): from 9 s (bands at 115 k-points) to 24 s (bands at 320 k-points) on 16 vCPUs (Intel Xeon), summing to 89 s.", "BoltzTraP2, band interpolation and Boltzmann transport (12 atoms, 4 bands, 527 irreducible k-points): 13 s on 4 vCPUs (AMD EPYC).", "Together these used 27 vCPU-minutes."]}}